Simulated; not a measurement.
{"formula": "BaSiF6", "space_group": "R-3m", "property": "electric field gradients and quadrupole couplings", "method": {"name": "r²SCAN", "program": "dft", "known_error": "In our tests on 74 crystals, 83 quadrupole couplings of various elements lay typically 10% from the measured ones, and within 25% four times in five, though small ones can be far off."}, "notes": ["The gradients are for atoms at rest. Vzz is the tensor's principal value of largest size. A coupling is the size of eQVzz/h, for the isotope's tabulated quadrupole moment Q (Stone, IAEA, INDC(NDS)-0833, 2021).", "The remaining notes are on the crystal's structure and ground state.", "A crystal with this formula and space group has been made, but this one began from another, predicted structure, and needn't have the same arrangement of atoms.", "The gap of a halide in r²SCAN is typically 25 to 35% too narrow, by our tests."], "values": {"sites": {"Ba": {"Vzz_1e21_V_per_m2": 9.8, "asymmetry": 0.0, "Vzz_axis": "along c", "isotope": "137Ba", "quadrupole_coupling_size_MHz": 56.0, "highest_NQR_line_MHz": 28.0}, "Si": {"Vzz_1e21_V_per_m2": -0.21, "asymmetry": 0.0}, "F": {"Vzz_1e21_V_per_m2": 10.3, "asymmetry": 0.29}}}, "structure": {"cell": {"a": 5.127, "c": 14.039}, "sites": [["Ba", "3a", 0, 0, 0], ["Si", "3b", 0, 0, 0.5], ["F", "18h", 0.1548, 0.8452, 0.4301]], "relaxed_in": "r²SCAN", "starting_structure": "a calculated one from the Alexandria database"}, "ground_state": {"method": "r²SCAN", "program": "dft", "energy_above_hull_meV_per_atom": 40, "magnetic_order": "none"}, "notes_on_the_results": {"notes": ["The remaining notes are on the crystal's structure and ground state.", "The crystal lies 40 meV per atom above another structure of this formula, a measured one (COD 1530106) in space group R-3m too but with its atoms arranged differently."]}, "run_times": {"this_property": ["r²SCAN single point with electric field gradients (8 atoms, 432 k-points): 6 s on 4 vCPUs (AMD EPYC)."]}}